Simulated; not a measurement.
{"formula": "Ta6Rh5Pt", "space_group": "Immm", "property": "plasma frequency and Fermi velocity", "method": {"name": "r²SCAN", "program": "The DFT code and BoltzTraP2 26.3.1", "known_error": "In our tests on 28 metals, its plasma frequencies missed the measured ones by 13% in the median and were mostly too high, most of all in the magnets Fe and FeSn, at 1.7 and 2.6 times the measured."}, "notes": ["BoltzTraP2 interpolated the bands from 9837 irreducible k-points. The sums over the Fermi surface are at 300 K, without spin–orbit coupling. The plasma frequency is Drude's, unscreened. All electrons are taken to have one mean free path λ, which isn't calculated. Correlations that make electrons heavier are left out."], "structure": {"cell": {"a": 4.018, "b": 7.767, "c": 12.061}, "sites": [["Ta", "4g", 0, 0.2448, 0], ["Ta", "8l", 0, 0.2528, 0.3327], ["Rh", "2b", 0, 0.5, 0.5], ["Rh", "4i", 0, 0, 0.1679], ["Rh", "4j", 0.5, 0, 0.3349], ["Pt", "2c", 0.5, 0.5, 0]], "relaxed_in": "r²SCAN", "starting_structure": "a calculated one from the Alexandria database"}, "values": {"plasma_frequency_eV": 6.49, "rms_fermi_velocity_1e5_m_per_s": 6.06, "resistivity_times_mean_free_path_1e-16_ohm_m2": 7.51, "lowest_plasma_frequency_eV": 6.33, "highest_plasma_frequency_eV": 6.73, "resistivity_times_mean_free_path_along_best_axis_1e-16_ohm_m2": 7.03, "resistivity_times_mean_free_path_along_worst_axis_1e-16_ohm_m2": 7.86}, "ground_state": {"method": "r²SCAN", "program": "dft", "energy_above_hull_meV_per_atom": 14, "magnetic_order": "none"}, "notes_on_the_results": {"notes": ["The plasma frequency is 6.73 eV along a, 6.40 along c and 6.33 along b, with a root mean square of 6.49. On their own k-mesh, these sums have 0.69 states per eV and atom at the Fermi level.", "The resistivity times λ is 7.03 × 10⁻¹⁶ Ω m² along a, 7.70 along b and 7.86 along c, with a harmonic mean of 7.51."]}, "run_times": {"this_property": ["r²SCAN single point with band energies, 25 runs (12 atoms, 288 k-points): from 11 s (bands at 76 k-points) to 51 s (bands at 863 k-points) on 16 vCPUs (AMD EPYC), summing to 14 min.", "BoltzTraP2, band interpolation and Boltzmann transport, 4 runs (12 atoms, 10 bands): from 7 s (76 irreducible k-points) to 14 s (1,272 irreducible k-points) on 4 vCPUs (AMD EPYC), summing to 37 s.", "BoltzTraP2, band interpolation and Boltzmann transport, 2 runs (12 atoms, 10 bands): 44 s (3,449 irreducible k-points) and 8.0 min (9,837 irreducible k-points) on 32 vCPUs (AMD EPYC).", "Together these used 8.3 vCPU-hours."]}}